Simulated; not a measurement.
{"material": "P4/mmm TiAl(101) on P4/mmm NbRu(101)", "family": "joints between two conductors", "design": {"substrate": "NbRu", "film": "TiAl", "fit": 1}, "method": "One abrupt interface between two stoichiometric slabs in vacuum, at 0 K, with the film strained to the substrate. Indices are on the axes of each space group's standard setting. Each crystal was relaxed beforehand in r²SCAN+rVV10 in VASP. The learned potential PET-MAD ranked its faces and endings, and with D3 chose the arrangement, and but for magnetic metals and some other magnets set the film's thinning and inner displacements and each slab's far face, which DFT holds as they are. r²SCAN+rVV10 in our DFT code (PAW, 480 eV, dipole correction) relaxed up to 6 Å on each side of the interface, and the same atoms of each slab alone, for up to three pairs of endings. The values are those of the pair with the highest work of separation less the cost of its two cuts, which is the potential's less what the bare slabs gain in DFT.", "check_against_measurements": {"summary": "The works were compared with published values for 30 pairs. The 6 pairs of solid elements, whose values rest on estimated surface energies, were 0.27 J/m² off (root mean square), but the 24 of a metal on a carbide, nitride or boride, mostly measured as liquid drops and then raised by 28% (the median by which the solid metals' calculated surface energies exceed their liquids' measured surface tensions), were 1.3 J/m² too high on average, and their differences hardly beat predicting none (1.15 against 1.26 J/m²). The work functions of 41 faces, nearly all of elements, were 0.31 eV off, and 0.11 eV too low on average. Works between other compounds, and the distance, are unchecked. About a fifth of the library was added after this comparison: most of its magnets, ordered alloys and semimetals, every crystal of over 24 atoms, and those with Pr, Nd or a noble gas.", "properties": {"work of separation": {"bar": "missed, with an error in a change of 1.18 J/m², against a bar of 0.45 and 1.44 for predicting no change", "least_change_taken_as_resolved": "1.45 J/m²"}, "contact potential": {"bar": "missed, with an error in a change of 0.41 eV, against a bar of 0.30 and 0.82 for predicting no change", "least_change_taken_as_resolved": "0.45 eV"}}}, "warnings": ["Nothing tests how far the two crystals would react in time, or whether this interface could be grown. Other faces, endings or oxygen contents can give very different values."], "substrate": {"formula": "NbRu", "space_group": "P4/mmm", "lattice_lengths_A": [3.039, 3.039, 3.399], "face": "(101)", "cells_in_the_ending": 1, "outer_planes_before_relaxing": "NbRu, NbRu at 2.3 Å", "on_the_relaxed_bare_face": "each element's outermost atom lies at a depth of 0.0 Å for Nb and 0.3 Å for Ru", "bare_work_function_eV": 4.49}, "film": {"formula": "TiAl", "space_group": "P4/mmm", "lattice_lengths_A": [2.806, 2.806, 4.061], "face": "(101)", "cells_in_the_ending": 1, "outer_planes_before_relaxing": "TiAl, TiAl at 2.3 Å", "on_the_relaxed_bare_face": "each element's outermost atom lies at a depth of 0.0 Å for Al and 0.1 Å for Ti", "note": "The lattice lengths are the unstrained crystal's, and the bare levels the strained film's.", "bare_work_function_eV": 4.39}, "fit": "5 cells of TiAl(101) on 5 of NbRu(101), with [12-1] along [12-1], in 69.3 Å² and 110 atoms; the film is strained by +1.7% and −1.7% in the plane and +0.1% along its normal", "values": {"work_of_separation_J_per_m2": 4.28, "shortest_distance_across_A": 2.4, "contact_potential_eV": -0.11}, "standard_errors": {}, "definitions": {"work_of_separation_J_per_m2": "The energy to part the interface into two relaxed slabs, with the film still strained.", "shortest_distance_across_A": "The shortest distance between an atom of the substrate and one of the film.", "contact_potential_eV": "The film's work function less the substrate's, on the bare faces that join."}, "search": ["the learned potential PET-MAD, with D3's dispersion, relaxed 32 placings, and has a work of separation of 4.52 J/m² for this one", "NbRu ends, before relaxing and in one cell of its face, in NbRu, NbRu at 2.3 Å", "TiAl ends, before relaxing and in one cell of its face, in TiAl, TiAl at 2.3 Å", "TiAl's (101) is (111) on the fcc-like axes that are often used for it"], "other_endings": [], "bonding": "shortest distance across 2.40 Å (Ti–Ru, the film's atom first); contacts within 1.17 times their covalent radii and 0.7 Å of both atoms' shortest: Ti–Ru 8.7 per nm² at 2.40–3.24 Å, Al–Ru 8.7 per nm² at 2.56–2.88 Å, Ti–Nb 8.7 per nm² at 2.61–3.08 Å, Al–Nb 10.1 per nm² at 2.64–3.20 Å", "structure": {"cell_A": [[-6.077, 4.559, 0.0], [-3.039, -9.118, 0.0], [0.0, 0.0, 36.0]], "symbols": "Nb Ru Nb Ru Nb Ru Nb Ru Nb Ru Nb Ru Nb Ru Nb Ru Nb Ru Nb Ru Nb Ru Nb Ru Nb Ru Nb Ru Nb Ru Nb Ru Nb Ru Nb Ru Nb Ru Nb Ru Nb Ru Nb Ru Nb Ru Nb Ru Nb Ru Nb Ru Nb Ru Nb Ru Nb Ru Nb Ru Ti Al Ti Al Ti Al Ti Al Ti Al Ti Al Ti Al Ti Al Ti Al Ti Al Ti Al Ti Al Ti Al Ti Al Ti Al Ti Al Ti Al Ti Al Ti Al Ti Al Ti Al Ti Al Ti Al Ti Al Ti Al", "substrate_atoms": 60, "positions_from_the_learned_potential_A": [[-6.08, -1.45, 6.52], [-4.55, -3.73, 6.75], [-6.08, -3.74, 8.82], [-4.56, -1.45, 8.74], [-6.08, -1.52, 11.07], [-4.56, -3.8, 11.07], [-5.95, -3.9, 13.29], [-4.53, -1.66, 13.37], [-5.98, -1.84, 15.61], [-4.55, -4.09, 15.59], [-6.17, -4.25, 17.98], [-4.6, -1.92, 17.79], [-6.08, 3.11, 6.52], [-4.55, 0.83, 6.75], [-6.08, 0.82, 8.82], [-4.56, 3.11, 8.74], [-6.08, 3.04, 11.07], [-4.56, 0.76, 11.07], [-6.12, 0.78, 13.47], [-4.56, 3.14, 13.19], [-6.06, 2.74, 15.59], [-4.5, 0.28, 15.74], [-6.04, 0.32, 17.95], [-4.4, 2.4, 17.91], [-3.04, -1.45, 6.52], [-1.51, -3.73, 6.75], [-3.04, -3.74, 8.82], [-1.52, -1.45, 8.74], [-3.04, -1.52, 11.07], [-1.52, -3.8, 11.07], [-2.86, -3.86, 13.39], [-1.55, -1.41, 13.19], [-2.75, -1.84, 15.63], [-1.47, -4.28, 15.77], [-3.08, -4.18, 17.92], [-1.51, -2.09, 18.01], [-6.08, -6.01, 6.52], [-1.51, 0.83, 6.75], [-3.04, 0.82, 8.82], [-4.56, -6.01, 8.74], [-6.08, -6.08, 11.07], [-1.52, 0.76, 11.07], [-3.27, 0.73, 13.36], [-4.57, -6.19, 13.33], [-6.31, -6.31, 15.62], [-1.57, 0.65, 15.39], [-2.86, 0.29, 17.88], [-4.49, -6.48, 17.7], [-3.04, -6.01, 6.52], [-7.59, -3.73, 6.75], [-3.04, -8.3, 8.82], [-7.6, -1.45, 8.74], [-3.04, -6.08, 11.07], [-7.6, -3.8, 11.07], [-3.07, -8.42, 13.28], [-7.57, -1.66, 13.34], [-3.09, -6.33, 15.6], [-7.57, -3.9, 15.38], [-9.09, -4.49, 17.64], [-7.66, -2.01, 17.73], [-4.19, -8.03, 29.35], [-3.87, 1.99, 29.48], [-4.44, 0.41, 27.08], [-5.35, -6.88, 27.1], [-2.86, 0.67, 24.79], [-3.77, -6.63, 24.79], [-1.3, 0.93, 22.45], [-4.03, 1.86, 22.46], [-4.51, 0.23, 20.25], [-5.57, -6.93, 20.0], [-6.63, 2.91, 29.35], [-3.26, -0.74, 29.48], [-3.83, -2.33, 27.08], [-1.7, -0.5, 27.1], [-2.25, -2.07, 24.79], [-0.12, -0.25, 24.79], [-0.68, -1.82, 22.51], [-3.4, -0.91, 22.49], [-3.9, -2.52, 20.12], [-1.79, -0.64, 20.21], [-4.8, -5.29, 29.35], [-7.52, -4.39, 29.48], [-5.05, 3.14, 27.08], [-5.96, -4.15, 27.1], [-6.51, -5.71, 24.79], [-4.38, -3.89, 24.79], [-4.9, -5.5, 22.55], [-7.71, -4.54, 22.53], [-5.26, 3.03, 20.1], [-6.12, -4.29, 20.55], [-5.41, -2.56, 29.35], [-8.13, -1.66, 29.48], [-2.62, -7.8, 27.08], [-6.57, -1.41, 27.1], [-7.11, -2.98, 24.79], [-4.99, -1.16, 24.79], [-5.51, -2.7, 22.54], [-2.16, -6.4, 22.46], [-2.77, -7.85, 20.04], [-6.58, -1.63, 20.01], [-6.02, 0.18, 29.35], [-2.66, -3.48, 29.48], [-3.22, -5.06, 27.08], [-1.1, -3.23, 27.1], [-1.64, -4.8, 24.79], [-5.59, 1.58, 24.79], [-6.15, -0.0, 22.49], [-2.8, -3.65, 22.5], [-3.41, -5.27, 20.26], [-1.26, -3.43, 20.25]], "relaxed_positions_A": [[-6.08, -1.45, 6.52], [-4.55, -3.73, 6.75], [-6.08, -3.74, 8.82], [-4.56, -1.45, 8.74], [-6.08, -1.52, 11.07], [-4.56, -3.8, 11.07], [-5.96, -3.91, 13.31], [-4.54, -1.72, 13.39], [-6.0, -1.86, 15.63], [-4.55, -4.09, 15.58], [-6.32, -4.34, 17.84], [-4.64, -1.97, 17.85], [-6.08, 3.11, 6.52], [-4.55, 0.83, 6.75], [-6.08, 0.82, 8.82], [-4.56, 3.11, 8.74], [-6.08, 3.04, 11.07], [-4.56, 0.76, 11.07], [-6.08, 0.75, 13.49], [-4.58, 3.16, 13.19], [-6.06, 2.7, 15.62], [-4.54, 0.25, 15.78], [-6.06, 0.28, 17.96], [-4.37, 2.28, 18.0], [-3.04, -1.45, 6.52], [-1.51, -3.73, 6.75], [-3.04, -3.74, 8.82], [-1.52, -1.45, 8.74], [-3.04, -1.52, 11.07], [-1.52, -3.8, 11.07], [-2.79, -3.85, 13.44], [-1.56, -1.44, 13.19], [-2.72, -1.85, 15.66], [-1.51, -4.32, 15.8], [-3.19, -4.25, 17.92], [-1.57, -2.22, 18.07], [-6.08, -6.01, 6.52], [-1.51, 0.83, 6.75], [-3.04, 0.82, 8.82], [-4.56, -6.01, 8.74], [-6.08, -6.08, 11.07], [-1.52, 0.76, 11.07], [-3.31, 0.72, 13.41], [-4.57, -6.16, 13.31], [-6.37, -6.35, 15.63], [-1.58, 0.61, 15.43], [-2.83, 0.18, 17.85], [-4.49, -6.52, 17.76], [-3.04, -6.01, 6.52], [-7.59, -3.73, 6.75], [-3.04, -8.3, 8.82], [-7.6, -1.45, 8.74], [-3.04, -6.08, 11.07], [-7.6, -3.8, 11.07], [-3.12, -8.43, 13.3], [-7.58, -1.69, 13.35], [-3.15, -6.36, 15.62], [-7.61, -3.9, 15.39], [-9.11, -4.56, 17.68], [-7.69, -2.01, 17.79], [-4.12, -8.12, 29.41], [-3.8, 1.9, 29.53], [-4.36, 0.32, 27.13], [-5.27, -6.97, 27.15], [-2.78, 0.58, 24.84], [-3.69, -6.72, 24.84], [-1.24, 0.84, 22.49], [-3.97, 1.77, 22.51], [-4.46, 0.17, 20.3], [-5.49, -7.07, 20.07], [-6.55, 2.82, 29.41], [-3.19, -0.84, 29.53], [-3.76, -2.42, 27.13], [-1.63, -0.59, 27.15], [-2.18, -2.16, 24.84], [-0.05, -0.34, 24.84], [-0.62, -1.9, 22.55], [-3.33, -1.0, 22.53], [-3.83, -2.57, 20.17], [-1.73, -0.7, 20.23], [-4.73, -5.38, 29.41], [-7.44, -4.48, 29.53], [-4.97, 3.05, 27.13], [-5.88, -4.24, 27.15], [-6.43, -5.81, 24.84], [-4.3, -3.98, 24.84], [-4.85, -5.57, 22.56], [-7.62, -4.62, 22.54], [-5.19, 2.96, 20.16], [-5.99, -4.37, 20.45], [-5.33, -2.65, 29.41], [-8.05, -1.75, 29.53], [-2.54, -7.89, 27.13], [-6.49, -1.5, 27.15], [-7.04, -3.07, 24.84], [-4.91, -1.25, 24.84], [-5.46, -2.8, 22.53], [-2.11, -6.48, 22.51], [-2.67, -7.94, 20.08], [-6.5, -1.7, 20.04], [-5.94, 0.09, 29.41], [-2.58, -3.57, 29.53], [-3.15, -5.15, 27.13], [-1.02, -3.33, 27.15], [-1.57, -4.89, 24.84], [-5.52, 1.49, 24.84], [-6.1, -0.1, 22.53], [-2.73, -3.73, 22.54], [-3.31, -5.37, 20.28], [-1.19, -3.49, 20.31]], "largest_force_eV_per_A": 0.044}, "run_times": ["structure search with the learned potential PET-MAD and D3 (110 atoms): 148 s on 16 vCPUs (AMD EPYC).", "r²SCAN+rVV10 relaxation of a slab in our DFT code, 3 runs (50 to 110 atoms): 30 to 217 s each on 16 vCPUs (AMD EPYC).", "r²SCAN+rVV10 single point of a slab in our DFT code, 3 runs (50 to 110 atoms): 33 to 278 s each on 16 vCPUs (AMD EPYC, Intel Xeon)."]}